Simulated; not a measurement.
{"formula": "La3PtO7", "space_group": "Cmcm", "property": "relaxed structure and formation energy", "method": {"name": "r²SCAN", "program": "our DFT code", "known_error": "On oxides and halides in our tests, it missed measured formation enthalpies by 0.07 eV per atom and volumes by 1% on average. Its competing phases and elements may have used any of our builds. Put on one zero, their energies agreed within 0.13 meV per atom in nine of ten, but about one magnetic run in fifty ended in another state."}, "notes": ["A learned potential took the relaxation's first steps, and DFT finished it. No distortion of lower symmetry was looked for, except any that an order of spins or orbitals brings, so the crystal may be unstable against one.", "The values with spin–orbit coupling rest on a further run, with no atom moved and the spins started along c. All the others leave it out. In our tests on six compounds, our DFT code and VASP differed by 0.01 eV per atom on average in the coupling's effect on the formation energy.", "The hull is built from a list of measured and predicted phases of these elements, in the same method. Most of those were relaxed by a learned potential and then loosely by DFT, which in a few left the potential's cell as it was.", "In our tests the cohesive energies of 22 transition metals missed by 0.4 eV per atom on average, and a compound carries its elements' errors in proportion.", "The states at the Fermi level are averaged over about 0.1 eV.", "A label such as La1 counts that element's sites, in the structure's order.", "The formation energy is relative to double hcp La, fcc Pt and O₂ molecules.", "Our list of phases has no other structure of this formula, so none was compared.", "Without a U, r²SCAN can turn an insulating oxide or halide with moments into a metal.", "The magnetic orders were compared without spin–orbit coupling, which is strong on Pt, and can change which is lowest.", "r²SCAN can give a metal moments that are too large, or that the real one lacks, and can choose the wrong order."], "values": {"formation_energy_eV_per_atom": -2.752, "energy_above_hull_meV_per_atom": 27, "cohesive_energy_eV_per_atom": 6.15, "band_gap_eV": 0.0, "states_at_fermi_level_per_eV_per_atom": 0.4, "unenhanced_sommerfeld_coefficient_mJ_per_K2_per_mol_of_atoms": 0.94, "density_g_per_cm3": 7.52, "volume_Å3_per_atom": 14.54, "magnetic_order": "ferromagnetic", "kind_of_order_is_decided_in_this_method": true, "net_moment_μB_per_formula_unit": 1.0, "formation_energy_with_spin_orbit_eV_per_atom": -2.768, "band_gap_with_spin_orbit_eV": 0.0, "states_at_fermi_level_with_spin_orbit_per_eV_per_atom": 0.52, "dimensions_of_bonding": 3, "is_polar": false, "nearest_neighbours_Å": {"Pt–O": 1.99, "La–O": 2.33}, "neighbours": {"La1": "8 O (4 at 2.41 and 4 at 2.77 Å) [LaO₈ cube; 2 more O at 3.60 Å]", "La2": "7 O at 2.33 to 2.59 Å [distorted LaO₇ pentagonal bipyramid; 2 more O at 3.36 Å]", "Pt": "6 O (4 at 1.99 and 2 at 2.02 Å) [PtO₆ octahedron, angles 85 to 95°]", "O1": "2 Pt at 2.02 Å (140° apart) and 2 La at 2.59 Å", "O2": "4 La (1 at 2.33, 1 at 2.35 and 2 at 2.41 Å)", "O3": "1 Pt at 1.99 Å and 3 La (1 at 2.47, 1 at 2.53 and 1 at 2.77 Å)"}, "shortest_distances_of_other_pairs_Å": {"La–Pt": 3.43, "La–La": 3.8, "Pt–Pt": 3.8}, "lowest_mixture_of_other_formulas": [{"formula": "La5Pt2O12", "space_group": "C2/m", "share_of_atoms": 0.864, "formation_energy_eV_per_atom": -2.721, "structure_is_from": "Alexandria"}, {"formula": "La2O2(O2)", "space_group": "C2/m", "share_of_atoms": 0.136, "formation_energy_eV_per_atom": -3.141, "structure_is_by_analogy": true}], "energy_above_that_mixture_meV_per_atom": 27}, "structure": {"cell": {"a": 11.251, "b": 7.487, "c": 7.594}, "sites": [["La", "4a", 0, 0, 0], ["La", "8g", 0.2216, 0.3144, 0.25], ["Pt", "4b", 0, 0.5, 0], ["O", "4c", 0, 0.4078, 0.25], ["O", "8g", 0.1305, 0.0314, 0.25], ["O", "16h", 0.1253, 0.3164, 0.5422]], "relaxed_in": "r²SCAN", "before_relaxation": {"source": "a calculated one from the Alexandria database", "space_group": "Cmcm", "cell": {"a": 11.215, "b": 7.604, "c": 7.67}, "sites": [["La", "4a", 0, 0, 0], ["La", "8g", 0.2232, 0.3066, 0.25], ["Pt", "4b", 0, 0.5, 0], ["O", "4c", 0, 0.4068, 0.25], ["O", "8g", 0.1309, 0.0276, 0.25], ["O", "16h", 0.1261, 0.3139, 0.5395]]}}, "notes_on_the_results": {"notes": ["Through its 8 O, La1 shares edges with 10 La and 2 Pt. Through its 7 O, La2 shares edges with 6 La and 2 Pt, and corners with 3 La and 2 Pt. Through its 6 O, Pt shares edges with 6 La, and corners with 4 La and 2 Pt (Pt–O–Pt 140°).", "The relaxed crystal is itself among the listed phases, one from Alexandria.", "Its Fermi level lies about 0.4 eV below a gap of about 1.2 eV, with 2 holes between them for every 22 atoms.", "Spin–orbit coupling takes its largest spin moment from 0.30 to 0.16 μB."]}, "run_times": {"relaxation_and_ground_state": ["The learned potential PET-MAD, first guess at the structure, which DFT may not use (22 atoms): 10 s on 4 vCPUs (Intel Xeon).", "Our DFT code, r²SCAN single point, 2 runs (22 atoms): 20 s (96 k-points, light settings) and 25 s (36 k-points, spin-polarised) on 4 vCPUs (AMD EPYC).", "Our DFT code, r²SCAN single point, 18 runs (spin-polarised): from 11 s (22 atoms, 96 k-points, light settings) to 3.3 min (88 atoms, 96 k-points) on 16 vCPUs (AMD EPYC), summing to 13 min.", "Our DFT code, r²SCAN relaxation, 4 runs (spin-polarised): from 27 s (22 atoms, 128 k-points, 5 steps) to 1.8 min (44 atoms, 192 k-points, 2 steps) on 16 vCPUs (AMD EPYC), summing to 4.9 min.", "Our DFT code, r²SCAN single point (22 atoms, 96 k-points, spin-polarised, light settings): 32 s on 16 vCPUs (AMD EPYC).", "Our DFT code, r²SCAN single point with band energies, 2 runs (22 atoms, 384 k-points, spin-polarised): 46 s (bands at 49 k-points) and 68 s (bands at 140 k-points) on 16 vCPUs (AMD EPYC).", "Our DFT code, r²SCAN single point with density of states (22 atoms, 64 k-points, 512-point k-mesh for the density of states, spin-polarised): 30 s on 16 vCPUs (AMD EPYC).", "Our DFT code, r²SCAN+SOC single point with density of states (22 atoms, 64 k-points, 512-point k-mesh for the density of states): 9.1 min on 16 vCPUs (AMD EPYC).", "Together these used 8.1 vCPU-hours."]}}